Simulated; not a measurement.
{"formula": "TaNiAs2", "space_group": "Pnma", "property": "Bader charges", "method": {"name": "r²SCAN, with Bader's analysis of the density", "program": "our DFT code", "known_error": "In our tests on over 100 crystals, our DFT code's and VASP's mean charges of an element differed by 0.01 e in the median, and by about 0.3 e at most, in perchlorates, where our DFT code's match a calculation with all the electrons."}, "notes": ["Sites are numbered by element in the order of the structure's list, and are given only where an element's atoms differ by 0.05 e or more.", "A Bader charge is not an oxidation state: in a salt it's usually smaller, and in an alloy it also counts how the atoms share the space.", "Our own script averages the atoms' charges, and gives any maximum of the density on a bond between two like atoms of a non-metal or metalloid to those atoms.", "Electrons between the atoms, as in an electride, count as an atom's unless the density has a maximum there.", "The values leave out spin–orbit coupling."], "structure": {"cell": {"a": 5.627, "b": 3.49, "c": 12.513}, "sites": [["Ta", "4c", 0.0059, 0.25, 0.1712], ["Ni", "4c", 0.025, 0.25, 0.4108], ["As", "4c", 0.1501, 0.25, 0.6906], ["As", "4c", 0.1984, 0.25, 0.9643]], "relaxed_in": "r²SCAN", "starting_structure": "a calculated one from the Alexandria database"}, "values": {"mean_charges_e": {"Ta": 1.37, "Ni": 0.04, "As": -0.71}, "charges_of_unlike_sites_e": {"As1": -0.83, "As2": -0.58}, "mean_basin_volumes_Å3": {"Ta": 13.8, "Ni": 11.5, "As": 18.1}}, "ground_state": {"method": "r²SCAN", "program": "our DFT code", "energy_above_hull_meV_per_atom": 20, "magnetic_order": "none"}, "run_times": {"this_property": ["Our DFT code, r²SCAN single point with Bader charges (16 atoms, 360 k-points): 28 s on 16 vCPUs (AMD EPYC)."]}}